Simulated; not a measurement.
{"formula": "NiCu2", "space_group": "P-3m1", "property": "relaxed structure and formation energy", "method": {"name": "r²SCAN", "program": "dft", "known_error": "On magnetic metals in our tests, it missed measured formation enthalpies by 0.08 eV per atom and volumes by 2% on average. Its competing phases and elements may have used any of our builds. Put on one zero, their energies agreed within 0.13 meV per atom in nine of ten, but about one magnetic run in fifty ended in another state."}, "notes": ["A learned potential took the relaxation's first steps, and DFT finished it. No distortion of lower symmetry was looked for, except any that an order of spins or orbitals brings, so the crystal may be unstable against one.", "The hull is built from a list of measured and predicted phases of these elements, in the same method. Most of those were relaxed by a learned potential and then loosely by DFT, which in a few left the potential's cell as it was.", "In our tests the cohesive energies of 22 transition metals missed by 0.4 eV per atom on average, and a compound carries its elements' errors in proportion.", "The states at the Fermi level are averaged over about 0.1 eV.", "The formation energy is relative to ferromagnetic fcc Ni and fcc Cu.", "Our list of phases has no other structure of this formula, so none was compared."], "caution": "Some of these results are doubtful; see the notes after them.", "values": {"formation_energy_eV_per_atom": 0.021, "energy_above_hull_meV_per_atom": 21, "cohesive_energy_eV_per_atom": 4.13, "band_gap_eV": 0.0, "states_at_fermi_level_per_eV_per_atom": 0.47, "unenhanced_sommerfeld_coefficient_mJ_per_K2_per_mol_of_atoms": 1.1, "density_g_per_cm3": 9.31, "volume_Å3_per_atom": 11.04, "magnetic_order": "antiferromagnetic", "kind_of_order_is_decided_in_this_method": false, "net_moment_μB_per_formula_unit": 0.0, "dimensions_of_bonding": 3, "is_polar": false, "nearest_neighbours_Å": {"Ni–Cu": 2.49}, "neighbours": {"Ni": "6 Cu at 2.49 Å and 6 Ni at 2.50 Å [cuboctahedron]", "Cu": "3 Ni at 2.49 Å and 9 Cu (6 at 2.50 and 3 at 2.53 Å) [cuboctahedron]"}, "lowest_mixture_of_other_formulas": [{"formula": "Cu", "share_of_atoms": 0.667}, {"formula": "Ni", "share_of_atoms": 0.333}], "energy_above_that_mixture_meV_per_atom": 21}, "structure": {"cell": {"a": 2.495, "c": 6.144}, "sites": [["Ni", "1a", 0, 0, 0], ["Cu", "2d", "1/3", "2/3", 0.3309]], "relaxed_in": "r²SCAN", "before_relaxation": {"source": "a calculated one from the Alexandria database", "space_group": "P-3m1", "cell": {"a": 2.53, "c": 6.216}, "sites": [["Ni", "1a", 0, 0, 0], ["Cu", "2d", "1/3", "2/3", 0.3303]]}}, "notes_on_the_results": {"notes": ["The relaxed crystal is itself among the listed phases, one from Alexandria.", "The magnetic order is undecided, since the lowest states are too close to rank with confidence. DFT often gives a metal weak moments that the real one lacks, so this one's may not be real."]}, "run_times": {"relaxation_and_ground_state": ["r²SCAN single point, 9 runs: from 4 s (3 atoms, 1,125 k-points, light settings) to 62 s (6 atoms, 3,528 k-points, spin-polarised) on 4 vCPUs, summing to 2.6 min.", "r²SCAN relaxation, 2 runs (3 atoms, spin-polarised, 5 steps): 32 s (1,125 k-points) and 67 s (7,056 k-points) on 4 vCPUs.", "r²SCAN relaxation (3 atoms, 6,561 k-points, spin-polarised, 7 steps): 20 s on 16 vCPUs (Intel Xeon Platinum 8488C).", "r²SCAN relaxation (6 atoms, 3,528 k-points, spin-polarised, 4 steps): 4 s on one H100 GPU.", "r²SCAN single point (6 atoms, 576 k-points, spin-polarised, light settings): 58 s on 4 vCPUs (Intel Xeon 6975P-C).", "r²SCAN single point with band energies (6 atoms, 3,528 k-points, bands at 338 k-points, spin-polarised): 62 s on 4 vCPUs (Intel Xeon 6975P-C).", "Together these used 30 vCPU-minutes and 4 s of an H100."]}}